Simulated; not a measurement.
{"material": "Li on Cd₂SeTe(001)", "family": "semiconductors under one contact", "design": {"semiconductor": "Cd2SeTe", "face": "(001)", "contact": "Li"}, "name": "Li on Cd₂SeTe(001)", "semiconductor": "Cd2SeTe", "semiconductor_face": "(001)", "contact": "Li", "contact_structure": "bcc", "contact_space_group": "Im-3m", "spin": "none, so any magnetic order is left out", "terminating_element": null, "segregated_element": null, "method": "Periodic cells of alternating semiconductor and contact, each with two interfaces and its own orientation of the contact, which takes the strain. The learned potential PET-MAD chose each cell's endings and arrangement. Our DFT code then relaxed all but the semiconductor's middle in r²SCAN (PAW, 480 eV). A barrier joins r²SCAN's Fermi level to the bulk's HSE06 band edges through the electrostatic potential in that middle, with spin–orbit coupling in the valence edge. It and the interface energy are means of the cell's two interfaces. The interface energy is against the bulk semiconductor and the strained contact, whose strain energy is the learned potential's, at the chemical potentials given, which are in the middle of any range that is left free, and against the pure element for any added atoms. That with no reservoir has each cell at the potentials that favour it least, of those that the two crystals allow with the difference between the two mixed elements held as given. A relaxation has settled once its forces are under 0.12 eV/Å and the next step promises under 0.03 eV, or once they are under 0.35 eV/Å and two steps have gained under 0.03 eV.", "check_against_measurements": {"summary": "The calculated electron barriers were compared with 84 published values, for cleanly laid metals and a few silicides on 16 semiconductors, and their difference between two semiconductors under one contact was 0.42 eV off (root mean square), or 0.38 eV without two partly finished cases. Diamond, SiC, GaN and ZnO were then set aside, as their barriers had been 0.6 to 1.2 eV off in separate checks of changing the contact, and on the other eleven it was 0.30 eV off, against 0.58 eV for predicting none, with barriers that were 0.16 eV too low on average, and nearly 0.4 eV on ZnS, ZnTe and CdTe. The difference between two contacts on one III–V crystal was worse than predicting none, and so was that between two nitrides or other such compounds on Si or Ge. On Ge, counting a later comparison, six of the seven contacts that were calculated under 0.35 eV measure 0.49 to 0.60. The ordered alloys, InAs, GaSb, AlSb, AlP, BP, BAs, BeTe, CdSe, the polar faces of CdS, compound contacts on any of these but Si and Ge, hole barriers, interface energies and the effect of changing the face are unchecked.", "properties": {"electron barrier": {"bar": "missed, with an error in a change of 0.42 eV, against a bar of 0.40 and 1.50 for predicting no change, once two partly finished cases are counted", "least_change_taken_as_resolved": "0.45 eV"}}, "failed": {"a barrier's change between two contacts on one III–V crystal": "an error in a change of 0.22 eV, against a bar of 0.40 and 0.17 for predicting no change", "a barrier's change between two nitrides or other such compounds on Si or Ge": "an error in a change of 0.36 eV, against a bar of 0.40 and 0.26 for predicting no change"}}, "notes": ["every interface is clean and at 0 K; the search lets the outer 3 to 4 Å of each crystal mix, which for a reactive metal can take up most or all of the contact, as that may be only 11 Å thick", "the search is short and can miss the lowest arrangement, and the barriers have no image lowering or band bending", "the k-mesh is shifted to leave out the zone's centre, so states at a band's very edge aren't sampled; a negative barrier means that the Fermi level lies in the band, and its size is rough", "VASP supplied the band edges' small steps from the k-mesh to the true extrema, and the spin–orbit shift", "the two mixed elements' chemical potentials differ as the energies of formation of CdSe and CdTe do, or as nearly as the contact allows", "Cd₂SeTe is an ordered crystal, which stands for the alloy with equal parts", "a parent compound's calculated gap is 0.2 to 0.4 eV too narrow, so this crystal's is probably narrower than the real alloy's"], "caution": "Some of these results are doubtful; see the notes after them.", "electron_barrier_eV": -0.64, "hole_barrier_eV": 1.74, "hse06_band_gap_eV": 1.1, "interface_energy_J_per_m2": -3.95, "interface_energy_with_no_reservoir_J_per_m2": -3.5, "values_are": "means over the cells", "cells_without_a_result": 0, "barrier_standard_error_eV": 0.2, "barrier_standard_error_is": "from the difference between a cell's two interfaces", "chemical_potentials_against_the_elements_eV": {"Cd": -0.55, "Se": -0.95, "Te": -0.55, "Li": 0.0}, "cells": [{"contact_face": "(110)", "contact_strains_percent": [5.7, -0.3], "area_angstrom2": 81.0, "formula": "Cd36Li54Se20Te24", "electron_barrier_eV": -0.7, "hole_barrier_eV": 1.8, "interface_energy_J_per_m2": -4.0, "rough_electron_barriers_at_the_semiconductors_upper_and_lower_faces_from_the_field_in_its_middle_eV": [-1.1, -0.31], "depth_of_the_deepest_atom_whose_bonding_differs_from_the_bulks_angstrom": 6.3, "k_mesh": [4, 4, 1], "largest_force_eV_per_angstrom": 0.093, "relaxation_settled": true, "thickest_mixed_layer_angstrom": 10.2, "contact_atoms": 54, "contact_atoms_over_3.6_angstrom_from_the_semiconductors": 0, "structure_from_the_learned_potential": {"lattice_angstrom": [[9.0, 0.0, 0.0], [0.0, 9.002, 0.0], [-2.146, 0.492, 42.354]], "species": ["Se", "Se", "Se", "Cd", "Li", "Li", "Li", "Li", "Li", "Li", "Li", "Te", "Te", "Te", "Se", "Li", "Li", "Li", "Li", "Li", "Li", "Li", "Cd", "Li", "Te", "Cd", "Cd", "Te", "Li", "Te", "Li", "Li", "Cd", "Cd", "Cd", "Cd", "Se", "Se", "Se", "Se", "Cd", "Cd", "Cd", "Cd", "Te", "Te", "Te", "Te", "Cd", "Cd", "Cd", "Cd", "Se", "Se", "Se", "Se", "Cd", "Cd", "Cd", "Cd", "Te", "Te", "Te", "Te", "Cd", "Cd", "Cd", "Cd", "Se", "Se", "Se", "Se", "Cd", "Cd", "Cd", "Cd", "Te", "Te", "Te", "Te", "Cd", "Cd", "Cd", "Li", "Cd", "Li", "Se", "Se", "Se", "Se", "Li", "Li", "Li", "Li", "Li", "Li", "Cd", "Li", "Te", "Te", "Te", "Li", "Li", "Cd", "Li", "Cd", "Li", "Li", "Li", "Li", "Li", "Li", "Te", "Cd", "Te", "Te", "Li", "Li", "Li", "Li", "Li", "Li", "Li", "Li", "Li", "Li", "Li", "Li", "Li", "Li", "Li", "Li", "Li", "Li"], "cartesian_positions_angstrom": [[7.173, 8.411, -18.221], [4.293, 1.847, -18.244], [4.618, 5.567, -18.574], [-0.57, 3.62, -17.63], [-0.391, -0.073, -16.156], [4.654, 8.176, -17.725], [6.79, 6.068, -17.264], [2.228, 5.225, -17.416], [4.736, 3.921, -16.719], [6.331, 1.403, -16.803], [3.378, 1.056, -15.825], [1.956, 7.931, -16.98], [6.984, 4.575, -14.991], [2.415, 3.579, -15.18], [5.372, 0.301, -14.637], [3.71, 7.293, -14.831], [8.992, 2.699, -14.128], [4.892, 2.849, -13.944], [6.692, 7.241, -13.903], [0.853, 5.933, -14.69], [3.757, 0.31, -12.549], [6.872, 4.328, -12.07], [0.229, 8.81, -13.36], [2.374, 4.098, -12.301], [2.406, 6.935, -12.528], [7.913, 7.079, -11.441], [5.168, 6.654, -11.482], [0.038, 2.689, -11.313], [6.762, 0.881, -12.354], [4.626, 2.606, -11.189], [2.258, 2.238, -9.579], [6.876, 2.285, -9.454], [-0.066, 5.203, -9.492], [9.081, 8.113, -9.172], [4.485, 5.195, -9.104], [4.558, 8.037, -9.069], [6.798, 9.073, -7.893], [6.787, 4.447, -7.858], [2.278, 0.054, -7.943], [2.153, 4.461, -7.939], [6.75, 6.751, -6.324], [6.75, 2.25, -6.324], [2.25, 6.751, -6.324], [2.25, 2.25, -6.324], [0.0, 6.751, -4.631], [0.0, 2.25, -4.631], [4.5, 6.751, -4.631], [4.5, 2.25, -4.631], [0.0, 0.0, -2.94], [0.0, 4.501, -2.94], [4.5, 0.0, -2.94], [4.5, 4.501, -2.94], [6.75, 9.002, -1.47], [6.75, 4.501, -1.47], [2.25, 0.0, -1.47], [2.25, 4.501, -1.47], [6.75, 6.751, 0.0], [6.75, 2.25, 0.0], [2.25, 6.751, 0.0], [2.25, 2.25, 0.0], [0.0, 6.751, 1.693], [0.0, 2.25, 1.693], [4.5, 6.751, 1.693], [4.5, 2.25, 1.693], [0.0, 0.0, 3.384], [0.0, 4.501, 3.384], [4.5, 0.0, 3.384], [4.5, 4.501, 3.384], [6.75, 9.002, 4.854], [6.75, 4.501, 4.854], [2.25, 0.0, 4.854], [2.25, 4.501, 4.854], [6.75, 6.751, 6.324], [6.75, 2.25, 6.324], [2.25, 6.751, 6.324], [2.25, 2.25, 6.324], [-0.016, 6.703, 8.13], [-0.002, 2.282, 8.165], [4.52, 6.785, 8.085], [4.492, 2.18, 8.112], [4.714, 4.483, 9.676], [8.786, 8.979, 9.763], [4.746, 8.978, 9.865], [2.277, 6.752, 9.775], [8.762, 4.503, 9.942], [2.255, 2.204, 10.038], [2.337, 4.554, 11.176], [2.282, 8.876, 11.268], [6.8, 8.996, 11.512], [6.601, 4.56, 11.473], [6.858, 2.288, 12.476], [6.448, 6.773, 12.698], [2.065, 6.633, 12.713], [4.389, 4.297, 13.049], [3.901, 0.309, 13.44], [9.214, 0.163, 12.918], [0.784, 3.094, 13.124], [7.7, 4.033, 14.898], [8.697, 6.677, 14.285], [4.144, 6.693, 14.566], [5.373, 2.299, 14.809], [1.815, 5.206, 15.486], [7.256, 9.043, 15.262], [3.029, 2.059, 17.453], [1.628, 8.164, 15.572], [0.809, 1.97, 15.671], [4.761, 4.497, 16.479], [8.133, 6.57, 16.972], [6.806, 2.114, 17.121], [4.15, 8.021, 17.008], [0.791, 3.851, 17.916], [0.462, 0.471, 17.974], [1.715, 6.774, 18.045], [2.284, 2.367, 20.145], [6.682, 8.621, 18.092], [6.998, 4.443, 18.364], [5.051, 3.395, 20.058], [0.689, 1.274, 22.323], [7.724, -0.215, 20.642], [5.786, 6.515, 19.745], [2.765, 5.15, 19.954], [8.37, 2.791, 20.238], [4.68, 0.651, 19.61], [2.08, 8.518, 20.128], [8.806, 5.944, 19.96], [3.921, 4.115, 22.848], [-0.348, 2.612, 24.796], [6.388, 1.797, 22.947], [4.229, 7.197, 22.33], [1.211, 4.148, 22.452], [7.027, 4.83, 22.232], [3.618, 1.205, 22.382], [0.667, -1.741, 22.608], [7.014, 7.599, 23.408]]}, "structure_relaxed_in_r2scan": {"lattice_angstrom": [[9.0, 0.0, 0.0], [0.0, 9.002, 0.0], [-2.185, 0.497, 42.264]], "species": ["Se", "Se", "Se", "Cd", "Li", "Li", "Li", "Li", "Li", "Li", "Li", "Te", "Te", "Te", "Se", "Li", "Li", "Li", "Li", "Li", "Li", "Li", "Cd", "Li", "Te", "Cd", "Cd", "Te", "Li", "Te", "Li", "Li", "Cd", "Cd", "Cd", "Cd", "Se", "Se", "Se", "Se", "Cd", "Cd", "Cd", "Cd", "Te", "Te", "Te", "Te", "Cd", "Cd", "Cd", "Cd", "Se", "Se", "Se", "Se", "Cd", "Cd", "Cd", "Cd", "Te", "Te", "Te", "Te", "Cd", "Cd", "Cd", "Cd", "Se", "Se", "Se", "Se", "Cd", "Cd", "Cd", "Cd", "Te", "Te", "Te", "Te", "Cd", "Cd", "Cd", "Li", "Cd", "Li", "Se", "Se", "Se", "Se", "Li", "Li", "Li", "Li", "Li", "Li", "Cd", "Li", "Te", "Te", "Te", "Li", "Li", "Cd", "Li", "Cd", "Li", "Li", "Li", "Li", "Li", "Li", "Te", "Cd", "Te", "Te", "Li", "Li", "Li", "Li", "Li", "Li", "Li", "Li", "Li", "Li", "Li", "Li", "Li", "Li", "Li", "Li", "Li", "Li"], "cartesian_positions_angstrom": [[7.17, 8.318, -18.164], [4.304, 1.801, -18.202], [4.608, 5.507, -18.552], [-0.593, 3.458, -17.506], [-0.227, 0.165, -16.282], [4.643, 8.091, -17.745], [6.832, 5.961, -17.304], [2.242, 5.188, -17.371], [4.762, 3.897, -16.672], [6.342, 1.294, -16.745], [3.348, 1.041, -15.781], [1.983, 7.835, -16.89], [6.971, 4.658, -14.907], [2.482, 3.632, -15.124], [5.308, 0.327, -14.524], [3.69, 7.262, -14.713], [8.985, 2.69, -14.272], [4.93, 2.854, -13.893], [6.718, 7.313, -13.945], [0.844, 5.991, -14.688], [3.765, 0.298, -12.436], [6.957, 4.342, -12.023], [0.177, 8.885, -13.39], [2.355, 4.099, -12.299], [2.334, 6.93, -12.39], [7.864, 7.129, -11.45], [5.147, 6.756, -11.52], [0.061, 2.572, -11.331], [6.692, 0.77, -12.237], [4.631, 2.697, -11.124], [2.261, 2.281, -9.562], [6.899, 2.304, -9.446], [-0.101, 5.21, -9.597], [9.114, 8.238, -9.298], [4.497, 5.186, -9.118], [4.614, 8.061, -9.095], [6.827, 9.069, -7.836], [6.804, 4.449, -7.796], [2.3, 0.047, -7.923], [2.121, 4.478, -7.912], [6.75, 6.751, -6.324], [6.75, 2.25, -6.324], [2.25, 6.751, -6.324], [2.25, 2.25, -6.324], [0.0, 6.751, -4.631], [0.0, 2.25, -4.631], [4.5, 6.751, -4.631], [4.5, 2.25, -4.631], [0.0, 0.0, -2.94], [0.0, 4.501, -2.94], [4.5, 0.0, -2.94], [4.5, 4.501, -2.94], [6.75, 9.002, -1.47], [6.75, 4.501, -1.47], [2.25, 0.0, -1.47], [2.25, 4.501, -1.47], [6.75, 6.751, 0.0], [6.75, 2.25, 0.0], [2.25, 6.751, 0.0], [2.25, 2.25, 0.0], [0.0, 6.751, 1.693], [0.0, 2.25, 1.693], [4.5, 6.751, 1.693], [4.5, 2.25, 1.693], [0.0, 0.0, 3.384], [0.0, 4.501, 3.384], [4.5, 0.0, 3.384], [4.5, 4.501, 3.384], [6.75, 9.002, 4.854], [6.75, 4.501, 4.854], [2.25, 0.0, 4.854], [2.25, 4.501, 4.854], [6.75, 6.751, 6.324], [6.75, 2.25, 6.324], [2.25, 6.751, 6.324], [2.25, 2.25, 6.324], [-0.008, 6.646, 8.129], [0.007, 2.277, 8.142], [4.52, 6.85, 8.046], [4.495, 2.176, 8.101], [4.717, 4.525, 9.628], [8.835, 8.955, 9.766], [4.747, 8.99, 9.956], [2.297, 6.761, 9.805], [8.819, 4.437, 10.048], [2.218, 2.208, 10.159], [2.4, 4.583, 11.162], [2.283, 8.872, 11.267], [6.864, 9.044, 11.499], [6.584, 4.628, 11.423], [6.962, 2.357, 12.418], [6.442, 6.828, 12.688], [2.102, 6.645, 12.747], [4.463, 4.333, 13.084], [3.527, 0.569, 13.906], [9.236, 0.169, 12.975], [0.88, 3.027, 13.153], [7.79, 4.016, 14.943], [8.683, 6.657, 14.28], [4.156, 6.707, 14.595], [5.501, 2.347, 14.772], [1.802, 5.151, 15.461], [7.252, 9.071, 15.246], [2.998, 1.94, 17.286], [1.56, 8.119, 15.602], [0.778, 1.918, 15.642], [4.788, 4.465, 16.415], [8.082, 6.587, 16.985], [7.093, 2.147, 17.039], [4.094, 8.069, 17.005], [0.747, 3.85, 17.902], [0.423, 0.446, 17.993], [1.684, 6.71, 18.015], [2.258, 2.36, 20.032], [6.641, 8.664, 18.108], [6.947, 4.473, 18.387], [5.066, 3.402, 20.118], [0.649, 1.264, 22.275], [7.691, -0.141, 20.629], [5.785, 6.556, 19.768], [2.767, 5.24, 20.014], [8.298, 2.79, 20.218], [4.654, 0.633, 19.648], [2.015, 8.453, 20.137], [8.784, 5.971, 19.931], [3.906, 4.111, 22.858], [-0.33, 2.725, 24.728], [6.391, 1.711, 23.002], [4.172, 7.164, 22.291], [1.158, 4.121, 22.448], [6.981, 4.699, 22.27], [3.642, 1.209, 22.363], [0.592, -1.799, 22.619], [6.961, 7.464, 23.441]]}}, {"contact_face": "(110)", "contact_strains_percent": [2.4, -3.5], "area_angstrom2": 101.3, "formula": "Cd45Li72Se28Te26", "electron_barrier_eV": -0.73, "hole_barrier_eV": 1.82, "interface_energy_J_per_m2": -3.93, "rough_electron_barriers_at_the_semiconductors_upper_and_lower_faces_from_the_field_in_its_middle_eV": [-0.4, -1.05], "depth_of_the_deepest_atom_whose_bonding_differs_from_the_bulks_angstrom": 6.3, "k_mesh": [4, 4, 1], "largest_force_eV_per_angstrom": 0.041, "relaxation_settled": true, "thickest_mixed_layer_angstrom": 9.3, "contact_atoms": 72, "contact_atoms_over_3.6_angstrom_from_the_semiconductors": 0, "structure_from_the_learned_potential": {"lattice_angstrom": [[-9.0, 4.501, 0.0], [-4.5, -9.002, 0.0], [1.546, 3.625, 42.204]], "species": ["Se", "Se", "Cd", "Cd", "Cd", "Li", "Li", "Li", "Li", "Li", "Li", "Se", "Li", "Li", "Li", "Li", "Li", "Te", "Cd", "Li", "Cd", "Se", "Li", "Se", "Se", "Li", "Li", "Li", "Li", "Li", "Li", "Li", "Li", "Li", "Te", "Te", "Te", "Te", "Te", "Li", "Li", "Cd", "Cd", "Cd", "Cd", "Cd", "Se", "Se", "Se", "Se", "Se", "Cd", "Cd", "Cd", "Cd", "Cd", "Te", "Te", "Te", "Te", "Te", "Cd", "Cd", "Cd", "Cd", "Cd", "Se", "Se", "Se", "Se", "Se", "Cd", "Cd", "Cd", "Cd", "Cd", "Te", "Te", "Te", "Te", "Te", "Cd", "Cd", "Cd", "Cd", "Cd", "Se", "Se", "Se", "Se", "Se", "Cd", "Cd", "Cd", "Cd", "Cd", "Te", "Te", "Te", "Te", "Te", "Cd", "Cd", "Li", "Cd", "Li", "Cd", "Cd", "Li", "Se", "Se", "Se", "Se", "Li", "Cd", "Li", "Li", "Li", "Li", "Li", "Se", "Cd", "Li", "Li", "Li", "Te", "Se", "Se", "Te", "Cd", "Li", "Li", "Li", "Li", "Li", "Cd", "Li", "Li", "Li", "Li", "Te", "Li", "Li", "Te", "Li", "Cd", "Te", "Li", "Li", "Li", "Li", "Li", "Li", "Li", "Li", "Li", "Li", "Li", "Li", "Li", "Li", "Li", "Li", "Li", "Li", "Li", "Li", "Li", "Li", "Li", "Li"], "cartesian_positions_angstrom": [[-4.854, 0.78, -17.348], [-5.324, -7.033, -17.216], [-7.306, -2.973, -18.954], [-10.503, -3.902, -18.292], [-9.34, -1.003, -18.391], [-4.889, -1.853, -17.769], [-12.542, -4.093, -16.267], [-3.243, -5.535, -17.413], [-10.01, 0.558, -16.086], [-6.101, 2.852, -16.472], [-7.472, -7.058, -16.051], [-8.46, 2.437, -15.78], [-7.242, -0.037, -16.242], [-1.668, -0.981, -15.951], [-5.656, -4.458, -16.488], [-8.292, -3.942, -16.499], [-4.398, -0.472, -15.228], [-3.491, -3.076, -15.728], [-10.303, -2.232, -15.849], [-7.259, 1.919, -13.499], [-10.586, -4.441, -14.115], [-2.396, 0.412, -13.975], [-8.494, -6.441, -13.554], [-6.433, -0.468, -13.84], [-7.052, -4.602, -14.357], [-5.378, -6.52, -14.211], [-5.379, -2.801, -13.739], [-8.229, -2.258, -13.846], [-2.335, -2.084, -13.052], [-0.044, -0.007, -12.904], [-4.356, 0.044, -12.464], [-11.185, -1.974, -12.748], [-6.779, -1.051, -11.455], [-6.902, -4.867, -11.693], [-4.562, -6.565, -11.361], [-9.062, 2.22, -11.23], [-4.584, 2.332, -10.953], [-4.405, -2.348, -11.044], [-9.036, -2.397, -11.127], [-2.176, -2.267, -9.464], [-6.877, 2.319, -9.524], [-4.521, -8.783, -9.622], [-4.421, 0.046, -9.302], [-4.5, -4.648, -9.275], [-9.03, -4.414, -9.153], [-9.04, -0.179, -9.429], [-11.387, -4.514, -7.927], [-11.225, 0.016, -7.903], [-6.724, -4.508, -7.837], [-6.771, 0.043, -7.956], [-2.156, -0.055, -7.938], [-6.75, 2.25, -6.324], [-11.251, -2.25, -6.324], [-6.75, -6.751, -6.324], [-6.75, -2.25, -6.324], [-2.25, -2.25, -6.324], [-4.5, 2.25, -4.631], [-9.0, -2.25, -4.631], [-4.5, -6.751, -4.631], [-4.5, -2.25, -4.631], [-9.0, 2.25, -4.631], [-9.0, -4.501, -2.94], [-9.0, 0.0, -2.94], [-4.5, -4.501, -2.94], [-4.5, 0.0, -2.94], [0.0, 0.0, -2.94], [-11.251, -4.501, -1.47], [-11.251, 0.0, -1.47], [-6.75, -4.501, -1.47], [-6.75, 0.0, -1.47], [-2.25, 0.0, -1.47], [-6.75, 2.25, 0.0], [-11.251, -2.25, 0.0], [-6.75, -6.751, 0.0], [-6.75, -2.25, 0.0], [-2.25, -2.25, 0.0], [-4.5, 2.25, 1.693], [-9.0, -2.25, 1.693], [-4.5, -6.751, 1.693], [-4.5, -2.25, 1.693], [-9.0, 2.25, 1.693], [-9.0, -4.501, 3.384], [-9.0, 0.0, 3.384], [-4.5, -4.501, 3.384], [-4.5, 0.0, 3.384], [0.0, 0.0, 3.384], [-11.251, -4.501, 4.854], [-11.251, 0.0, 4.854], [-6.75, -4.501, 4.854], [-6.75, 0.0, 4.854], [-2.25, 0.0, 4.854], [-6.75, 2.25, 6.324], [-11.251, -2.25, 6.324], [-6.75, -6.751, 6.324], [-6.75, -2.25, 6.324], [-2.25, -2.25, 6.324], [-4.484, 2.404, 8.047], [-8.958, -2.478, 8.148], [-4.58, -6.481, 8.17], [-4.521, -2.294, 8.058], [-8.991, 2.109, 8.148], [-4.538, 0.068, 9.582], [-8.713, -0.36, 9.934], [-11.294, -2.27, 9.728], [-0.293, 0.101, 9.525], [-6.551, 2.518, 9.721], [-8.426, -4.647, 10.24], [-5.128, -4.043, 10.309], [-2.328, -2.575, 9.838], [-6.627, 0.494, 11.334], [-11.473, -4.429, 11.131], [-11.128, -0.199, 11.196], [-2.406, -0.379, 11.125], [-6.493, -6.799, 11.392], [-6.925, -3.754, 12.427], [-11.45, -2.193, 12.675], [-5.329, -1.195, 12.794], [-4.315, -4.585, 12.981], [-9.572, -4.625, 12.908], [-8.278, 2.429, 11.79], [-4.984, -6.948, 13.393], [-8.319, -1.809, 13.952], [-10.698, 1.073, 13.259], [-12.49, -4.39, 13.425], [-1.823, -0.081, 13.559], [-4.246, 0.674, 14.96], [-8.99, 2.558, 14.156], [-3.228, -3.943, 15.113], [-10.653, -3.644, 15.319], [-6.208, -3.536, 15.336], [-7.019, -6.131, 14.496], [-3.778, -6.335, 15.499], [-9.865, -6.101, 15.969], [-7.094, 0.845, 13.979], [-3.77, -1.762, 16.194], [-7.507, -0.771, 16.44], [-0.812, -3.636, 15.873], [-13.104, -5.029, 16.255], [-3.729, -4.182, 17.538], [-2.449, 0.855, 17.286], [-4.597, -6.935, 18.184], [-8.533, -3.53, 16.932], [-6.51, -5.118, 17.778], [-9.078, -5.954, 18.553], [-5.346, 0.434, 17.722], [-6.044, -2.44, 18.221], [-1.5, -1.914, 18.02], [-0.867, -6.291, 21.583], [-5.065, -3.816, 20.498], [-3.771, -6.537, 20.865], [-1.957, -7.986, 18.428], [-8.128, -3.801, 20.072], [-6.83, -6.53, 20.534], [-0.782, -0.068, 19.852], [1.074, -2.878, 18.589], [-5.381, 1.638, 20.673], [-3.654, -1.459, 19.573], [-1.883, -3.985, 19.935], [-8.484, -1.103, 18.966], [-2.318, -7.591, 23.879], [-5.794, -5.04, 23.297], [-5.011, -8.434, 22.988], [1.818, -0.512, 21.527], [-9.247, -5.339, 22.947], [-3.302, 0.145, 22.031], [-1.191, -2.106, 21.978], [0.932, -3.807, 21.57], [-6.24, -1.213, 20.754], [-4.574, -2.006, 23.103], [-2.778, -4.553, 22.895], [-7.607, -2.652, 23.139]]}, "structure_relaxed_in_r2scan": {"lattice_angstrom": [[-9.0, 4.501, 0.0], [-4.5, -9.002, 0.0], [1.844, 3.563, 42.166]], "species": ["Se", "Se", "Cd", "Cd", "Cd", "Li", "Li", "Li", "Li", "Li", "Li", "Se", "Li", "Li", "Li", "Li", "Li", "Te", "Cd", "Li", "Cd", "Se", "Li", "Se", "Se", "Li", "Li", "Li", "Li", "Li", "Li", "Li", "Li", "Li", "Te", "Te", "Te", "Te", "Te", "Li", "Li", "Cd", "Cd", "Cd", "Cd", "Cd", "Se", "Se", "Se", "Se", "Se", "Cd", "Cd", "Cd", "Cd", "Cd", "Te", "Te", "Te", "Te", "Te", "Cd", "Cd", "Cd", "Cd", "Cd", "Se", "Se", "Se", "Se", "Se", "Cd", "Cd", "Cd", "Cd", "Cd", "Te", "Te", "Te", "Te", "Te", "Cd", "Cd", "Cd", "Cd", "Cd", "Se", "Se", "Se", "Se", "Se", "Cd", "Cd", "Cd", "Cd", "Cd", "Te", "Te", "Te", "Te", "Te", "Cd", "Cd", "Li", "Cd", "Li", "Cd", "Cd", "Li", "Se", "Se", "Se", "Se", "Li", "Cd", "Li", "Li", "Li", "Li", "Li", "Se", "Cd", "Li", "Li", "Li", "Te", "Se", "Se", "Te", "Cd", "Li", "Li", "Li", "Li", "Li", "Cd", "Li", "Li", "Li", "Li", "Te", "Li", "Li", "Te", "Li", "Cd", "Te", "Li", "Li", "Li", "Li", "Li", "Li", "Li", "Li", "Li", "Li", "Li", "Li", "Li", "Li", "Li", "Li", "Li", "Li", "Li", "Li", "Li", "Li", "Li", "Li"], "cartesian_positions_angstrom": [[-4.953, 0.694, -17.334], [-5.345, -7.063, -17.093], [-7.413, -3.267, -18.803], [-10.467, -3.853, -18.34], [-9.199, -0.912, -18.449], [-4.984, -1.938, -17.7], [-12.465, -4.024, -16.369], [-3.303, -5.526, -17.385], [-9.981, 0.666, -16.176], [-6.091, 2.795, -16.412], [-7.572, -7.132, -16.116], [-8.47, 2.543, -15.678], [-7.294, 0.033, -16.126], [-1.629, -0.787, -16.064], [-5.714, -4.512, -16.495], [-8.37, -4.116, -16.281], [-4.414, -0.498, -15.207], [-3.465, -3.086, -15.722], [-10.172, -2.148, -16.015], [-7.179, 1.938, -13.469], [-10.576, -4.422, -14.274], [-2.432, 0.432, -13.981], [-8.558, -6.38, -13.604], [-6.425, -0.452, -13.779], [-6.972, -4.58, -14.251], [-5.366, -6.54, -14.318], [-5.343, -2.786, -13.709], [-8.182, -2.269, -13.872], [-2.303, -2.072, -13.138], [0.035, -0.094, -13.165], [-4.325, 0.049, -12.435], [-11.234, -2.116, -12.786], [-6.774, -1.094, -11.426], [-6.864, -5.008, -11.708], [-4.544, -6.591, -11.359], [-9.039, 2.244, -11.226], [-4.595, 2.328, -10.94], [-4.374, -2.339, -11.018], [-9.079, -2.384, -11.139], [-2.147, -2.26, -9.454], [-6.88, 2.32, -9.501], [-4.511, -8.784, -9.615], [-4.392, 0.049, -9.265], [-4.506, -4.687, -9.276], [-9.028, -4.388, -9.166], [-9.057, -0.178, -9.427], [-11.374, -4.519, -7.898], [-11.23, 0.031, -7.876], [-6.742, -4.501, -7.816], [-6.766, 0.045, -7.947], [-2.123, -0.046, -7.896], [-6.75, 2.25, -6.324], [-11.251, -2.25, -6.324], [-6.75, -6.751, -6.324], [-6.75, -2.25, -6.324], [-2.25, -2.25, -6.324], [-4.5, 2.25, -4.631], [-9.0, -2.25, -4.631], [-4.5, -6.751, -4.631], [-4.5, -2.25, -4.631], [-9.0, 2.25, -4.631], [-9.0, -4.501, -2.94], [-9.0, 0.0, -2.94], [-4.5, -4.501, -2.94], [-4.5, 0.0, -2.94], [0.0, 0.0, -2.94], [-11.251, -4.501, -1.47], [-11.251, 0.0, -1.47], [-6.75, -4.501, -1.47], [-6.75, 0.0, -1.47], [-2.25, 0.0, -1.47], [-6.75, 2.25, 0.0], [-11.251, -2.25, 0.0], [-6.75, -6.751, 0.0], [-6.75, -2.25, 0.0], [-2.25, -2.25, 0.0], [-4.5, 2.25, 1.693], [-9.0, -2.25, 1.693], [-4.5, -6.751, 1.693], [-4.5, -2.25, 1.693], [-9.0, 2.25, 1.693], [-9.0, -4.501, 3.384], [-9.0, 0.0, 3.384], [-4.5, -4.501, 3.384], [-4.5, 0.0, 3.384], [0.0, 0.0, 3.384], [-11.251, -4.501, 4.854], [-11.251, 0.0, 4.854], [-6.75, -4.501, 4.854], [-6.75, 0.0, 4.854], [-2.25, 0.0, 4.854], [-6.75, 2.25, 6.324], [-11.251, -2.25, 6.324], [-6.75, -6.751, 6.324], [-6.75, -2.25, 6.324], [-2.25, -2.25, 6.324], [-4.482, 2.393, 8.005], [-8.954, -2.294, 8.156], [-4.58, -6.437, 8.097], [-4.521, -2.297, 8.022], [-8.993, 2.083, 8.105], [-4.616, 0.053, 9.567], [-8.572, -1.443, 11.171], [-11.281, -2.197, 9.674], [-0.29, 0.094, 9.361], [-6.57, 2.51, 9.709], [-8.358, -4.541, 10.096], [-5.135, -4.025, 10.317], [-2.263, -2.594, 9.807], [-6.612, 0.547, 11.328], [-11.519, -4.403, 11.029], [-11.342, -0.158, 11.177], [-2.407, -0.346, 11.013], [-6.595, -6.807, 11.408], [-6.99, -3.755, 12.444], [-11.55, -2.196, 12.566], [-5.213, -1.05, 12.761], [-4.376, -4.61, 13.018], [-9.645, -4.602, 12.77], [-8.428, 2.375, 11.614], [-5.038, -6.976, 13.387], [-8.331, -1.705, 14.041], [-10.769, 0.978, 13.257], [-12.544, -4.421, 13.317], [-1.877, -0.11, 13.481], [-4.273, 0.71, 14.962], [-9.084, 2.554, 14.011], [-3.322, -3.891, 15.154], [-10.708, -3.622, 15.26], [-6.325, -3.58, 15.422], [-7.065, -6.105, 14.429], [-3.911, -6.296, 15.504], [-9.837, -6.076, 16.036], [-7.077, 1.004, 13.911], [-3.876, -1.7, 16.21], [-7.419, -0.604, 16.441], [-0.829, -3.538, 15.88], [-13.184, -5.055, 16.069], [-3.809, -4.175, 17.582], [-2.565, 0.873, 17.326], [-4.738, -6.824, 18.33], [-8.588, -3.396, 16.959], [-6.716, -5.142, 17.76], [-9.242, -5.903, 18.675], [-5.461, 0.45, 17.981], [-6.1, -2.436, 18.233], [-1.511, -1.729, 17.902], [-0.733, -6.16, 21.503], [-5.067, -4.078, 20.356], [-3.662, -6.584, 20.919], [-2.036, -7.551, 18.468], [-8.273, -3.77, 20.106], [-6.895, -6.603, 20.396], [-0.699, -0.138, 19.925], [1.015, -2.674, 18.595], [-5.276, 1.488, 20.772], [-3.637, -1.525, 19.62], [-1.713, -3.743, 19.915], [-8.42, -0.972, 18.966], [-1.946, -7.663, 23.911], [-5.822, -5.216, 23.05], [-4.722, -8.492, 23.077], [2.159, -0.417, 21.289], [-9.074, -5.557, 22.955], [-3.115, 0.02, 22.114], [-0.742, -2.17, 22.047], [1.21, -3.81, 21.485], [-6.188, -1.501, 20.892], [-4.318, -2.252, 23.079], [-2.575, -4.516, 22.941], [-7.52, -2.762, 23.16]]}}, {"contact_face": "(211)", "contact_strains_percent": [5.7, -2.9], "area_angstrom2": 60.8, "formula": "Cd27Li35Se15Te19", "electron_barrier_eV": -0.5, "hole_barrier_eV": 1.6, "interface_energy_J_per_m2": -3.91, "rough_electron_barriers_at_the_semiconductors_upper_and_lower_faces_from_the_field_in_its_middle_eV": [-0.17, -0.84], "depth_of_the_deepest_atom_whose_bonding_differs_from_the_bulks_angstrom": 6.3, "k_mesh": [4, 4, 1], "largest_force_eV_per_angstrom": 0.088, "relaxation_settled": true, "thickest_mixed_layer_angstrom": 9.2, "contact_atoms": 35, "contact_atoms_over_3.6_angstrom_from_the_semiconductors": 0, "structure_from_the_learned_potential": {"lattice_angstrom": [[4.5, 4.501, 0.0], [-9.0, 4.501, 0.0], [1.944, -0.897, 41.715]], "species": ["Cd", "Te", "Li", "Li", "Se", "Cd", "Li", "Cd", "Li", "Li", "Li", "Te", "Se", "Se", "Li", "Li", "Li", "Li", "Li", "Te", "Te", "Te", "Li", "Cd", "Cd", "Cd", "Se", "Se", "Se", "Cd", "Cd", "Cd", "Te", "Te", "Te", "Cd", "Cd", "Cd", "Se", "Se", "Se", "Cd", "Cd", "Cd", "Te", "Te", "Te", "Cd", "Cd", "Cd", "Se", "Se", "Se", "Cd", "Cd", "Cd", "Te", "Te", "Te", "Cd", "Cd", "Cd", "Li", "Se", "Li", "Cd", "Cd", "Se", "Li", "Li", "Te", "Cd", "Te", "Li", "Li", "Li", "Li", "Li", "Te", "Li", "Se", "Li", "Te", "Te", "Li", "Li", "Li", "Li", "Li", "Li", "Li", "Li", "Li", "Li", "Li", "Li"], "cartesian_positions_angstrom": [[-5.641, 7.12, -18.652], [-0.24, 6.146, -18.192], [-7.861, 5.259, -18.064], [-2.388, 3.807, -17.915], [-0.566, 2.286, -16.939], [-4.85, 5.24, -16.675], [-2.394, 6.498, -15.597], [-4.891, 8.307, -16.074], [-0.209, 4.456, -15.672], [1.623, 2.396, -15.667], [-2.474, 2.269, -15.369], [-6.725, 4.491, -14.516], [-2.219, 4.479, -14.097], [1.928, 4.508, -14.271], [-4.415, 4.519, -12.871], [-0.097, 4.476, -12.7], [-2.268, 6.723, -12.618], [-2.198, 2.071, -12.61], [2.234, 2.393, -12.683], [-4.533, 6.764, -11.172], [0.016, 2.228, -11.038], [-4.492, 2.276, -11.053], [-2.24, 2.262, -9.457], [-4.403, 8.903, -9.373], [-4.597, 4.66, -9.364], [0.003, 4.464, -9.322], [-6.752, 4.495, -7.824], [2.281, 4.546, -7.9], [-2.284, 4.463, -7.901], [-2.25, 6.751, -6.324], [-6.75, 6.751, -6.324], [-2.25, 2.25, -6.324], [0.0, 6.751, -4.631], [-4.5, 6.751, -4.631], [0.0, 2.25, -4.631], [-4.5, 4.501, -2.94], [0.0, 0.0, -2.94], [0.0, 4.501, -2.94], [-6.75, 4.501, -1.47], [2.25, 4.501, -1.47], [-2.25, 4.501, -1.47], [-2.25, 6.751, 0.0], [-6.75, 6.751, 0.0], [-2.25, 2.25, 0.0], [0.0, 6.751, 1.693], [-4.5, 6.751, 1.693], [0.0, 2.25, 1.693], [-4.5, 4.501, 3.384], [0.0, 0.0, 3.384], [0.0, 4.501, 3.384], [-6.75, 4.501, 4.854], [2.25, 4.501, 4.854], [-2.25, 4.501, 4.854], [-2.25, 6.751, 6.324], [-6.75, 6.751, 6.324], [-2.25, 2.25, 6.324], [0.002, 6.702, 8.078], [-4.456, 6.829, 8.127], [-0.033, 2.352, 8.113], [-8.007, 4.672, 9.521], [-4.946, 4.47, 9.709], [0.073, 4.569, 9.973], [-2.29, 2.118, 10.012], [-2.378, 4.302, 11.24], [-2.946, 6.677, 10.732], [2.018, 4.094, 11.803], [-6.715, 5.015, 11.97], [-4.856, 7.11, 12.331], [-0.605, 4.775, 13.149], [-3.698, 4.973, 13.234], [0.345, 2.188, 13.822], [-2.556, 1.362, 14.094], [-5.732, 3.438, 14.28], [-4.0, 8.466, 14.264], [-6.044, 6.371, 14.436], [1.334, 3.697, 16.069], [-2.671, 7.078, 16.476], [-4.124, 2.149, 16.238], [-2.086, 4.284, 16.647], [-1.071, 1.381, 16.467], [-5.114, 7.631, 16.348], [-4.785, 5.07, 16.588], [1.549, 4.935, 18.83], [-6.158, 4.003, 18.742], [-7.471, 6.508, 19.659], [-1.232, 5.628, 18.917], [-4.735, 8.206, 18.717], [-3.191, 3.225, 18.949], [0.241, 4.254, 21.175], [-2.511, 7.59, 21.091], [-1.461, 1.275, 21.012], [-4.8, 5.257, 20.844], [-1.024, 5.859, 23.247], [-8.87, 4.474, 23.162], [-3.005, 3.45, 22.432], [-6.558, 7.039, 22.809]]}, "structure_relaxed_in_r2scan": {"lattice_angstrom": [[4.5, 4.501, 0.0], [-9.0, 4.501, 0.0], [2.035, -0.903, 41.827]], "species": ["Cd", "Te", "Li", "Li", "Se", "Cd", "Li", "Cd", "Li", "Li", "Li", "Te", "Se", "Se", "Li", "Li", "Li", "Li", "Li", "Te", "Te", "Te", "Li", "Cd", "Cd", "Cd", "Se", "Se", "Se", "Cd", "Cd", "Cd", "Te", "Te", "Te", "Cd", "Cd", "Cd", "Se", "Se", "Se", "Cd", "Cd", "Cd", "Te", "Te", "Te", "Cd", "Cd", "Cd", "Se", "Se", "Se", "Cd", "Cd", "Cd", "Te", "Te", "Te", "Cd", "Cd", "Cd", "Li", "Se", "Li", "Cd", "Cd", "Se", "Li", "Li", "Te", "Cd", "Te", "Li", "Li", "Li", "Li", "Li", "Te", "Li", "Se", "Li", "Te", "Te", "Li", "Li", "Li", "Li", "Li", "Li", "Li", "Li", "Li", "Li", "Li", "Li"], "cartesian_positions_angstrom": [[-5.821, 7.121, -18.699], [-0.322, 6.148, -18.177], [-7.962, 5.248, -18.121], [-2.44, 3.841, -17.964], [-0.609, 2.256, -16.942], [-4.748, 5.291, -16.715], [-2.364, 6.44, -15.63], [-4.875, 8.228, -15.985], [-0.241, 4.416, -15.688], [1.626, 2.373, -15.742], [-2.556, 2.299, -15.415], [-6.653, 4.496, -14.497], [-2.157, 4.464, -13.993], [1.892, 4.526, -14.259], [-4.383, 4.535, -12.944], [-0.055, 4.472, -12.698], [-2.244, 6.722, -12.64], [-2.153, 2.093, -12.66], [2.262, 2.393, -12.769], [-4.523, 6.761, -11.138], [0.058, 2.222, -10.992], [-4.47, 2.275, -11.003], [-2.212, 2.263, -9.475], [-4.367, 8.896, -9.373], [-4.59, 4.644, -9.362], [0.021, 4.472, -9.306], [-6.736, 4.496, -7.782], [2.31, 4.55, -7.87], [-2.276, 4.462, -7.867], [-2.25, 6.751, -6.324], [-6.75, 6.751, -6.324], [-2.25, 2.25, -6.324], [0.0, 6.751, -4.631], [-4.5, 6.751, -4.631], [0.0, 2.25, -4.631], [-4.5, 4.501, -2.94], [0.0, 0.0, -2.94], [0.0, 4.501, -2.94], [-6.75, 4.501, -1.47], [2.25, 4.501, -1.47], [-2.25, 4.501, -1.47], [-2.25, 6.751, 0.0], [-6.75, 6.751, 0.0], [-2.25, 2.25, 0.0], [0.0, 6.751, 1.693], [-4.5, 6.751, 1.693], [0.0, 2.25, 1.693], [-4.5, 4.501, 3.384], [0.0, 0.0, 3.384], [0.0, 4.501, 3.384], [-6.75, 4.501, 4.854], [2.25, 4.501, 4.854], [-2.25, 4.501, 4.854], [-2.25, 6.751, 6.324], [-6.75, 6.751, 6.324], [-2.25, 2.25, 6.324], [0.016, 6.773, 8.066], [-4.466, 6.856, 8.086], [0.012, 2.546, 7.936], [-8.842, 4.847, 9.751], [-5.048, 4.498, 9.785], [0.086, 4.616, 10.025], [-2.182, 2.282, 9.881], [-2.342, 4.389, 11.186], [-3.025, 6.799, 10.799], [2.483, 4.379, 11.432], [-6.935, 5.099, 11.79], [-4.99, 6.958, 12.456], [-0.535, 4.542, 13.067], [-3.822, 4.812, 13.155], [0.212, 2.062, 14.016], [-2.627, 1.185, 14.013], [-5.809, 3.384, 14.33], [-4.067, 8.361, 14.326], [-6.165, 6.2, 14.499], [1.255, 3.602, 16.161], [-2.738, 6.984, 16.488], [-4.194, 2.128, 16.192], [-2.165, 4.203, 16.745], [-1.156, 1.275, 16.469], [-5.203, 7.506, 16.424], [-4.862, 4.977, 16.616], [1.526, 4.901, 18.854], [-6.227, 3.906, 18.765], [-7.347, 6.478, 19.682], [-1.259, 5.543, 18.952], [-4.711, 8.148, 18.759], [-3.266, 3.163, 19.014], [0.272, 4.152, 21.201], [-2.605, 7.62, 21.134], [-1.469, 1.248, 21.034], [-4.855, 5.175, 20.843], [-1.01, 5.842, 23.325], [-8.87, 4.581, 23.183], [-2.989, 3.405, 22.527], [-6.644, 7.033, 22.815]]}}], "notes_on_the_results": {"notes": ["in cells 1, 2 and 3 the two interfaces together are rich in the semiconductor's anions, as the search could choose among a face's endings and add atoms; a real contact with fewer to draw on could have another barrier", "in cells 1, 2 and 3 none of the contact's atoms is clear of the semiconductor's, so the Fermi level is the reacted layer's, which needn't be a metal", "in cell 2 part of the thin contact has sheared or left its crystal's sites, and the interface energy includes what that gained", "at electron barriers under 0.14 eV the Fermi level is inside r²SCAN's own conduction band, whose electrons may hold the barrier up", "in all of its cells the two crystals have mixed, so the interface isn't abrupt: the barrier there is that of the mixed layer found, and not of the contact's own crystal and face, and the interface energy includes the heat of that reaction, as far as this thin cell and short search let it go", "the search could add or remove atoms at the chemical potentials given, as if from a reservoir, and the interface energy includes what that gained; had the two crystals been their only source, with pure elements left over or the alloy's proportions shifted, the same cells would give −3.50 J/m², or less if those elements reacted in turn", "in cells 1 and 3 the thin contact has sheared, changed its structure or lost its order, as most atoms in its middle have left its crystal's sites, and the interface energy includes what that gained", "along (001) this ordered alloy is a stack of pure planes, and the search tried only three of each face's four endings, so which parent compound's layer meets the contact, and a surplus of up to a plane, may come from that limit or from only a slight preference"]}, "run_times": ["structure search with the learned potential PET-MAD, 5 runs (96 to 171 atoms): 357 to 697 s each on 16 vCPUs (AMD EPYC, Intel Xeon).", "r²SCAN relaxation in our DFT code, 3 runs (96 to 171 atoms): 149 to 1,198 s each on 16 vCPUs (AMD EPYC).", "r²SCAN single point in our DFT code (134 atoms): 3,171 s on 16 vCPUs (Intel Xeon).", "r²SCAN single point in our DFT code (171 atoms): 321 s on 60 vCPUs (AMD EPYC).", "r²SCAN single point in our DFT code (96 atoms): 119 s on 16 vCPUs (AMD EPYC)."]}